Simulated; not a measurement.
{"formula": "SnGe2Se3", "space_group": "P3m1", "property": "large polarons", "method": {"name": "r²SCAN+rVV10, by Fröhlich's model and Feynman's solution of it, from the band masses, the Born charges and the vibrations at Γ, with the response to a field in r²SCAN", "program": "dft", "known_error": "In our tests on six simple semiconductors and halides, the electrons' coupling lay within 20% of the value that follows from measurements in five (listed by Devreese, arXiv:cond-mat/0004497) and was half of it in CuCl (whose measured phonon we took from memory), and holes, edges of d or f bands and compounds of Pb, Bi or Po weren't tested."}, "notes": ["Spin–orbit coupling is left out. Where an edge is made of the levels of Sn or Se, other than s levels, it can change that carrier's mass severalfold, and the other values change with the mass.", "Masses are in electron masses, at the polar phonons' energy from each band edge, and α is the Fröhlich coupling. The model leaves out short-range forces, which can trap a carrier whatever its α.", "Here k is in the reciprocal vectors of the cell that is given."], "caution": "Some of these results are doubtful; see the notes after them.", "structure": {"cell": {"a": 4.005, "c": 10.487}, "sites": [["Sn", "1a", 0, 0, 0], ["Ge", "1b", "1/3", "2/3", 0.3425], ["Ge", "1c", "2/3", "1/3", 0.659], ["Se", "1a", 0, 0, 0.5326], ["Se", "1b", "1/3", "2/3", 0.8497], ["Se", "1c", "2/3", "1/3", 0.2155]], "relaxed_in": "r²SCAN+rVV10", "starting_structure": "a calculated one from the Open Quantum Materials Database"}, "values": {"electron_frohlich_coupling": 0.324, "electron_polaron_binding_meV": 6.4, "electron_polaron_mass_m_e": 0.25, "hole_frohlich_coupling": null, "hole_polaron_binding_meV": null, "hole_polaron_mass_m_e": null, "mean_longitudinal_polar_phonon_meV": 20}, "ground_state": {"method": "r²SCAN+rVV10", "program": "dft", "energy_above_hull_meV_per_atom": 63, "magnetic_order": "none"}, "notes_on_the_results": {"notes": ["ε∞ is 27.51 and ε₀ is 90.1, and 1/ε∞ − 1/ε₀, as a mean over directions, is 0.0244. The longitudinal polar modes that screen most lie between 15 and 22 meV.", "Electrons, at a point near k = (0.48, 0.03, 0.49): the conductivity mass is 0.23, and α uses ⟨√m⟩² = 0.26. Summed over the polar modes, α is 0.32, and with a mean phonon of 20 meV the length √(ħ/2mω) is 27.6 Å. The polaron is bound by 6.4 meV, and its mass is 0.25. With the band's anisotropy, the coupling is taken to add to the polaron's mass as α = 0.36 would in a round band. By direction and band, the masses run from about 0.16 to 0.54 or more, so one mass stands for them only roughly.", "Holes, at a point near k = (0, 0.09, 0.13): the conductivity mass is 0.22, and α uses ⟨√m⟩² = 0.25. Summed over the polar modes, α is 0.32, and with a mean phonon of 20 meV the length √(ħ/2mω) is 27.8 Å. The polaron is bound by 6.3 meV, and its mass is 0.24. With the band's anisotropy, the coupling is taken to add to the polaron's mass as α = 0.37 would in a round band. By direction and band, the masses run from about 0.14 to 0.75 or more, so one mass stands for them only roughly. None of these numbers for the holes counts as a value, since in r²SCAN+rVV10 another valley at L, or a flat stretch of the band, lies within 0.05 eV of their edge, and the model leaves that out.", "With so narrow a calculated gap, ε∞ and a light band's mass can be far off, and the polarons' values with them.", "The remaining notes are on the crystal's structure and ground state.", "In r²SCAN+rVV10, a gap as narrow as this crystal's is often half the real one, or less."]}, "run_times": {"this_property": ["r²SCAN+rVV10 finite-difference Γ-point phonons with their ground state (6 atoms, 243 k-points): 76 s on 16 vCPUs (Intel Xeon).", "r²SCAN DFPT permittivity and Born charges with their ground state (6 atoms, 243 k-points, 1,125-point k-mesh for the density and further k-points of its own for the field's response): 2.0 min on 16 vCPUs (AMD EPYC).", "r²SCAN+rVV10 single point with band energies, 2 runs (6 atoms, 192 k-points): 8 s (bands at 197 k-points) and 19 s (bands at 393 k-points) on 16 vCPUs (Intel Xeon).", "r²SCAN+rVV10 single point with band energies, 4 runs (6 atoms, 192 k-points): from 12 s (bands at 1 k-point) to 21 s (bands at 22 k-points) on 4 vCPUs (Intel Xeon), summing to 60 s.", "Together these used 64 vCPU-minutes."]}}